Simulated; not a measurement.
{"formula": "MnSnGeO5", "space_group": "C2/c", "property": "Mössbauer parameters", "of": {"nucleus": "119Sn"}, "method": {"name": "r²SCAN", "program": "dft", "known_error": "In our tests its isomer shifts missed 27 measured ones by 0.12 mm/s on average, and its splittings were typically a quarter off, and too large for tin(II)."}, "notes": ["Those differ slightly, which adds to the error of any difference between the runs, and can by itself fail a check.", "The parameters are for atoms at rest. Velocities are for the γ ray of 23.87 keV. They are calculated without the U, on the structure and in the magnetic order that r²SCAN+U gave. The splitting has the sign of eQVzz, for the excited level's tabulated quadrupole moment Q of −132 mb (Stone, IAEA, INDC(NDS)-0833, 2021).", "The hyperfine field rests on the calculated magnetic order, leaves out its orbital and dipolar parts, and isn't given as a value. At Sb in Pd₂MnSb it was 15% too large (Phys. Rev. C 13, OSTI 7362589).", "The isomer shift is against CaSnO₃ or SnO₂, from the density at the nucleus by a straight line that is fitted to the measured shifts of 27 sites. How well it ranks similar crystals hasn't been tested.", "Spin–orbit coupling is left out, which can move the gradients at and beside Sn. In our tests it moved some heavy elements' by next to nothing, and Bi's in Bi₂Se₃ by over half.", "The gradients are those of the magnetic state, whose order, uneven filling of the orbitals or slight distortion can give a site a gradient or an asymmetry that the structure's symmetry forbids.", "The remaining notes are on the crystal's structure and ground state.", "In our tests on oxides of divalent Mn or Ni, the gap in r²SCAN with a U was mostly too narrow, by up to 1.8 eV.", "r²SCAN+U can choose the wrong magnetic order, or give one to a crystal that really has none."], "structure": {"cell": {"a": 6.681, "b": 8.808, "c": 7.299, "beta": 113.77}, "sites": [["Mn", "4e", 0, 0.3312, 0.25], ["Sn", "4a", 0, 0, 0], ["Ge", "4e", 0, 0.6767, 0.25], ["O", "4e", 0, 0.0967, 0.25], ["O", "8f", 0.126, 0.2077, 0.6322], ["O", "8f", 0.1737, 0.4527, 0.9232]], "relaxed_in": "r²SCAN+U (U = 1.7 eV on Mn)", "starting_structure": "a calculated one from the Alexandria database"}, "values": {"sites": {"Sn": {"isomer_shift_mm_per_s": 0.04, "quadrupole_splitting_mm_per_s": 0.81, "Vzz_1e21_V_per_m2": -9.26, "asymmetry": 0.6, "Vzz_axis": "towards a neighbouring O", "contact_hyperfine_field_T": null}}}, "ground_state": {"method": "r²SCAN+U", "program": "dft", "energy_above_hull_meV_per_atom": 44, "magnetic_order": "antiferromagnetic"}, "notes_on_the_results": {"notes": ["At Sn the calculation gives a contact hyperfine field of zero.", "By Löwdin's projections, Sn's valence shell holds 0.81 s and 1.47 p electrons, of which the p orbital along the axis of Vzz holds 0.50 electrons, and the two across it 0.49 each on average. These counts move charge from anions to cations, so they compare only between sites with like neighbours, and to about 0.03 electron. In our tests an imbalance of under 0.2 electron followed the gradient poorly. In a few test crystals an s electron was worth about +3.6 mm/s of shift, and a p electron −0.4."]}, "run_times": {"this_property": ["r²SCAN single point (16 atoms, 48 k-points, spin-polarised): 26 s on 4 vCPUs (AMD EPYC).", "r²SCAN single point (16 atoms, 245 k-points, spin-polarised): 24 s on 16 vCPUs (AMD EPYC).", "r²SCAN single point with electric field gradients (16 atoms, 245 k-points, spin-polarised): 39 s on 16 vCPUs (AMD EPYC).", "r²SCAN single point (16 atoms, 245 k-points, spin-polarised): 50 s on 16 vCPUs (AMD EPYC).", "Together these used 32 vCPU-minutes."]}}